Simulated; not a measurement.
{"what": "The least recoil energy that knocks S off a surface, as in sputtering and in the ion step of plasma atomic layer etching", "surface": "bare Cu(111), then modified (added S: 4 in the cell, or 6.1 per nm²)", "kick": "It's given to the S atom, along the outward normal.", "series": "Other records change the material, its ending, the modifier, its coverage, the kicked atoms or the angle.", "method": "Born–Oppenheimer molecular dynamics in plane-wave PAW DFT, with r²SCAN in VASP, a cutoff of 400 eV and no dipole correction. It has a shifted 2×2 mesh, Gaussian smearing of 0.2 eV, whose free energy it follows, and the PAW files Cu and S.", "search": "The kicked atoms are given one common velocity, and the rest start still, at 0 K. Velocity Verlet moves them on VASP's forces, with no thermostat and a time step that keeps each move under about 0.1 Å. As bonds stretch, the electrons are solved again from spin-polarised starts, and a lower state is taken. A trial near the threshold then goes back to about where that state became the lower. The energy that it still gains is added to the outward motion of the kicked atoms and their ligands. A trial ends once the leading atom has turned back, or has come clear, with whatever it carries, by 2.5 Å more than the covalent radii's sum and at least 4 Å, or by 0.8 Å less once it's over the whole slab and pulled by under 0.2 eV/Å. One that does neither in 1.6 ps or 700 steps, or that nears the slab's next image, counts as not leaving. One that is clear counts as leaving if it has energy to spare. That is its kinetic energy along the normal, less the binding that remains and the numerical drift of the total energy, of which a hot molecule, or one with atoms that weren't kicked, is charged only its rise's share. The binding comes from the slab and the fragment calculated apart, each neutral and as it stands. Kicks are tried until one that takes it off and one that doesn't lie within 6%. That assumes that a stronger kick never does less, which can fail where the atom runs into others or can take them with it. Where that seemed likely, a weaker kick was tried too.", "limits": "This is one site and one direction, and counts only the first flight. What leaves is taken to be neutral, and the electrons stay in their lowest state that was found. Their total spin is free to change, which a real flight may be too quick for, and would then cost more. There are no vibrations, which would spread the threshold, and no spin–orbit coupling, which would lower it for a heavy open-shell atom. It isn't the ion energy at which sputtering begins, since an ion passes on only part of its energy, and that has to be turned outwards.", "check_against_measurements": "Three thresholds in r²SCAN were checked against electron-beam damage. A threshold's largest part is the energy to free an atom, which was checked by 24 elements' cohesive energies, without zero-point or spin–orbit terms. In r²SCAN those are a mean of 0.36 eV (6%) off, and the differences between elements 0.51 eV (25%), of which 94% have the right sign. The three thresholds meet the marks that were set beforehand, but those differences miss theirs, of 20%, so a comparison between elemental solids is rough. Its bonds to other elements weren't checked.", "slab": "Cu₆₀S₄, over 66 Å². The slab was cut from the bulk crystal, with 5 atomic layers. The lowest 2 are held at the bulk's places. The modified layer is the lowest, in r²SCAN+rVV10 in our DFT code, of those that learned potentials proposed after 7,971 trial structures. A plasma leaves a layer that is less ordered, and often thicker. Its lattice is r²SCAN+rVV10's, from our DFT code. Its free atoms were relaxed in r²SCAN in VASP, to a largest force of 0.03 eV/Å.", "threshold_in_r²SCAN": {"eV": 4.64, "between_eV": [4.52, 4.769], "found": "as the middle of those two kicks, to within 2.7%", "the_S_leaves_just_above_it_as": "S", "ratio_to_the_frozen_removal_energy": 1.08}, "the_kicked_atoms": {"about": "In r²SCAN, before the kick. Bonds are judged by distance, up to 1.25 times the covalent radii's sum, but none is counted between a compound's cations, and only one for an H on a non-metal. Bader's charges scatter by about 0.1 e between like atoms.", "kicked_mass_Da": 32.1, "depth_of_the_S_under_the_highest_atom_Å": 0.0, "bonds_to_the_rest_Å": {"S–Cu": [2.19, 2.19, 2.21]}, "Bader_charges_e": {"the_kicked_S": -0.52, "mean_of_the_atoms_that_hold_it": {"Cu": 0.17}}}, "frozen_removal_energy": {"about": "The energy to take the kicked atoms far away with every atom frozen, theirs and the slab's, as single points on the r²SCAN structure. The slab and the free atoms are each neutral, and each the lowest that a few starting spins led to. The other methods start from r²SCAN's electronic states, and only rVV10 has long-range dispersion. Nothing relaxes, so it's more than a desorption energy.", "eV": {"r²SCAN": 4.32, "r²SCAN+rVV10": 4.54, "PBEsol": 4.75, "RPBE": 3.65}, "the_methods": "agree that it costs energy", "spread_eV": 1.11, "spread_%_of_r²SCAN's": 25.6, "moments_in_r²SCAN_μB": {"free S": 2, "the slab that is left": 0.0}}, "trials_in_r²SCAN": [{"kick_eV": 4.52, "outcome": "the S turned back", "after_fs": 188, "steps_calculated": 58, "highest_rise_Å": 2.38, "gained_by_changes_of_spin_state_eV": 0.01, "drift_of_the_total_energy_%_of_the_kick": 0.3}, {"kick_eV": 4.769, "outcome": "S leaves", "after_fs": 131, "steps_calculated": 45, "highest_rise_Å": 2.91, "kinetic_energy_along_the_normal_eV": 0.18, "binding_that_remains_eV": 0.11, "spare_eV": 0.09, "gained_by_changes_of_spin_state_eV": 0.01, "drift_of_the_total_energy_%_of_the_kick": -0.3}, {"kick_eV": 6.345, "outcome": "S leaves", "after_fs": 57, "steps_calculated": 33, "highest_rise_Å": 2.48, "kinetic_energy_along_the_normal_eV": 2.0, "binding_that_remains_eV": 0.17, "spare_eV": 1.83, "gained_by_changes_of_spin_state_eV": 0.02, "drift_of_the_total_energy_%_of_the_kick": 0.0}], "the_slowest_flight_that_left": {"about": "In r²SCAN, after the kick of 4.769 eV. The rise, the kinetic energy and the pull are along the normal, for the centre of mass of the kicked atoms with any ligands that hung on them, less any that have broken away. Their moment is that within the PAW spheres, which hold only part of it.", "columns": ["fs", "rise_Å", "kinetic_energy_eV", "the_cell's_potential_energy_eV", "pull_back_eV_per_Å", "moment_μB"], "rows": [[10.08, 0.51, 3.63, 1.13, 3.48, 0.0], [23.26, 1.04, 1.88, 2.77, 2.64, 0.51], [42.09, 1.56, 0.9, 3.64, 1.24, 0.88], [67.07, 2.05, 0.47, 4.12, 0.59, 1.04], [101.04, 2.55, 0.28, 4.29, 0.26, 1.09]], "hardest_pull_eV_per_Å": 3.61, "at_a_rise_of_Å": 0.69, "as_S_comes_clear": {"angle_from_the_normal_deg": 0, "kinetic_energy_of_its_sideways_motion_eV": 0.0, "kinetic_energy_of_the_slab_eV": 0.18, "largest_move_of_an_atom_of_the_slab_Å": 0.25}}, "least_energy_of_a_particle_that_could_give_the_kick": {"about": "By the kinematics of one elastic head-on collision, from the r²SCAN threshold. They hold only for one direct hit from behind the atom, as by an electron that has crossed a thin foil, and aren't thresholds for a plasma's ions.", "an_ion_eV": {"He": 11.8, "Ne": 4.9, "Ar": 4.7, "Kr": 5.8, "Xe": 7.36}, "an_electron_keV": 63.9}, "tests_of_the_method": {"The frozen removal energy in r²SCAN on a shifted 4×4 mesh": {"eV": 4.33, "difference_eV": 0.01, "difference_%": 0.3}}, "structure": {"about": "In Å, with atoms counted from 0.", "cell": [[8.721, 0.0, 0.0], [-4.36, 7.553, 0.0], [0.0, 0.0, 23.8]], "symbols": ["Cu", "Cu", "Cu", "Cu", "Cu", "Cu", "Cu", "Cu", "Cu", "Cu", "Cu", "Cu", "Cu", "Cu", "Cu", "Cu", "Cu", "Cu", "Cu", "Cu", "Cu", "Cu", "Cu", "Cu", "Cu", "Cu", "Cu", "Cu", "Cu", "Cu", "Cu", "Cu", "Cu", "S", "Cu", "Cu", "Cu", "Cu", "Cu", "Cu", "Cu", "Cu", "Cu", "S", "Cu", "Cu", "Cu", "Cu", "Cu", "Cu", "Cu", "Cu", "Cu", "S", "Cu", "Cu", "Cu", "Cu", "Cu", "Cu", "Cu", "Cu", "Cu", "S"], "positions": [[-1.454, 2.518, 2.0], [-1.454, 5.035, 2.0], [-3.634, 6.294, 2.0], [0.727, 1.259, 2.0], [0.727, 3.776, 2.0], [2.907, 0.0, 2.0], [2.907, 2.518, 2.0], [2.907, 5.035, 2.0], [0.727, 6.294, 2.0], [5.087, 1.259, 2.0], [5.087, 3.776, 2.0], [7.267, 0.0, 2.0], [-0.727, 1.259, 4.056], [-0.727, 3.776, 4.056], [-2.907, 5.035, 4.056], [1.454, 0.0, 4.056], [1.454, 2.518, 4.056], [-0.727, 6.294, 4.056], [3.634, 1.259, 4.056], [3.634, 3.776, 4.056], [1.454, 5.035, 4.056], [5.814, 0.0, 4.056], [5.814, 2.518, 4.056], [3.634, 6.294, 4.056], [-0.003, -0.005, 6.119], [-0.004, 2.513, 6.106], [2.179, 1.253, 6.106], [-3.635, 6.277, 8.169], [0.725, 1.255, 8.165], [2.894, -0.01, 8.169], [-2.946, 5.055, 10.232], [1.492, -0.024, 10.232], [-0.762, 6.232, 10.232], [-2.18, 3.775, 11.837], [-2.183, 3.771, 6.12], [-2.184, 6.289, 6.106], [-0.001, 5.029, 6.107], [-5.815, 10.054, 8.169], [-1.455, 5.031, 8.165], [0.714, 3.767, 8.169], [-5.126, 8.831, 10.232], [-0.688, 3.752, 10.233], [-2.942, 10.008, 10.232], [-4.36, 7.551, 11.836], [4.358, -0.005, 6.119], [4.357, 2.513, 6.106], [6.539, 1.253, 6.106], [0.725, 6.277, 8.169], [5.085, 1.255, 8.165], [7.254, -0.01, 8.169], [1.415, 5.055, 10.232], [5.853, -0.024, 10.232], [3.599, 6.232, 10.232], [2.18, 3.775, 11.836], [2.178, 3.771, 6.12], [2.176, 6.289, 6.106], [4.359, 5.029, 6.106], [-1.455, 10.054, 8.169], [2.905, 5.031, 8.165], [5.074, 3.767, 8.169], [-0.765, 8.832, 10.232], [3.672, 3.752, 10.232], [1.419, 10.008, 10.232], [0.0, 7.551, 11.836]], "held_atoms": [0, 1, 2, 3, 4, 5, 6, 7, 8, 9, 10, 11, 12, 13, 14, 15, 16, 17, 18, 19, 20, 21, 22, 23], "kicked_atoms": [33], "direction_of_the_kick": [0, 0, 1], "moves_of_over_0.2_Å_by_the_end_of_the_trial_at_4.769_eV": {"Cu 30": [0.01, -0.02, 0.25], "S 33": [0.01, 0.01, 2.91], "Cu 38": [-0.01, -0.03, 0.2], "Cu 41": [-0.02, 0.0, 0.25], "Cu 62": [0.01, 0.02, 0.2]}}, "run_times": ["r²SCAN relaxation in VASP (64 atoms): 1,389 s on 32 vCPUs (AMD EPYC).", "single point in VASP (r²SCAN), 6 runs (63 to 64 atoms): 476 to 1,629 s each on 32 vCPUs (AMD EPYC, Intel Xeon).", "single points of a free atom or molecule in VASP, in several spin states (r²SCAN) (1 atoms): 117 s on 16 vCPUs (AMD EPYC).", "a leg of a r²SCAN trajectory in VASP, 10 runs (64 atoms): 2,391 to 6,277 s each on 32 vCPUs (AMD EPYC, Intel Xeon).", "single points in VASP (r²SCAN, r²SCAN+rVV10, PBEsol, RPBE), 2 runs (63 to 64 atoms): 441 to 444 s each on 32 vCPUs (AMD EPYC, Intel Xeon).", "single points of a free atom or molecule in VASP, in several spin states (r²SCAN, r²SCAN+rVV10, PBEsol, RPBE) (1 atoms): 101 s on 16 vCPUs (AMD EPYC).", "r²SCAN single point in VASP, with Bader's charges by critic2 (64 atoms): 330 s on 32 vCPUs (Intel Xeon)."]}